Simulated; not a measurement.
{"material": "amorphous SiO₂/largely crystalline HfO₂ with an oxide layer of 50% Nb and 50% Ta", "family": "dipole layers between amorphous silica and largely crystalline hafnia", "design": {"dopant": "Nb", "codopant": "Ta", "share": 50}, "added_cations_1e14_per_cm2": {"Nb": 3.63, "Ta": 3.63}, "method": "Learned potentials made this structure. NEP89 quenched the two films, and PET-MAD relaxed them, and then, with every mass set to 25 u, melted the middle of the stack at 5000 K, held it at 3200 K for 4.5 ps, cooled it to 1400 K in 9 ps and then to 100 K, and relaxed it. r²SCAN at 500 eV (PAW, Γ point, dipole correction) then relaxed it for up to 12 steps, towards 0.12 eV/Å. Atoms tagged 0 stayed where the potentials put them, and those tagged 2 moved as one body. The undoped stacks' and crystalline oxides' values were calculated beforehand in the DFT code, with the same PAW files. A threshold shift is the vacuum step of a blank, which is the same stack with a layer of HfO₂, less this stack's.", "check_against_measurements": "This method missed its check: for six elements, differences between mean shifts were 0.32 V off, where 0.25 was allowed and predicting no change gives 0.44. That supports a large change's direction, and not its size. The other quantities are unchecked. No measured shift was compared for Nb.", "limits": "There is no silicon channel, gate metal or fixed charge, and the layer was put at the interface by hand. The potentials have no explicit long-range electrostatics. PET-MAD's energies favour large dipoles more than r²SCAN's do, so it probably exaggerates differences between layers. The slab's free faces can set its gap. The melt's height is fixed by an assumed volume for each oxide, which the added thickness mostly repeats.", "note": "This is one small glass. Its step scatters from glass to glass by 0.6 to 1.2 V, depending on the layer, so only the mean of many is a prediction. A state's shares are as the DFT code divides it among the atoms, and another division would give other shares.", "zero_of_the_shifts": "The blank only adds HfO₂ to HfO₂, which should shift nothing, yet its vacuum step lies 0.26 ± 0.05 V from that of the stack with no layer, for an unknown cause. So the zero of these shifts is unsure by about that much, and those from the blank were mostly more negative than the measured ones. This layer's mean shift is negative from the blank and positive from the stack with no layer, so the calculation doesn't show which way it moves a threshold.", "threshold_shift_of_all_cells_V": {"mean": -0.201, "standard_error": 0.067, "cells": 128, "mean_from_the_stack_with_no_layer": 0.063}, "r2SCAN": {"vacuum_step_hafnia_less_silica_eV": -1.601, "slab_gap_eV": 3.203, "highest_filled_state_shares": {"O": 0.92, "Si": 0.03, "Hf": 0.0, "Nb": 0.05, "Ta": 0.0}, "lowest_empty_state_shares": {"O": 0.31, "Si": 0.0, "Hf": 0.04, "Nb": 0.56, "Ta": 0.09}, "threshold_shift_V": 0.456, "largest_force_left_eV_per_angstrom": 0.105, "dopants": {"Nb": {"effective_coordination_number": 4.31, "oxygen_bond_angstrom": 1.91, "share_of_its_oxygens_on_Si": 0.28, "share_of_its_oxygens_on_Hf": 0.56}, "Ta": {"effective_coordination_number": 5.07, "oxygen_bond_angstrom": 1.946, "share_of_its_oxygens_on_Si": 0.14, "share_of_its_oxygens_on_Hf": 0.76}}, "Si_O_Si_bridges": 42, "oxygens_on_one_Si": 12, "O_O_bonds": 0}, "structure_from_the_learned_potentials": {"cell_angstrom": [10.5, 10.5, 30.0], "elements": "O O O O O O O O O Si O O Si Si O Si Si Si O O O O O O O Si O O O O O Si O O O O O O O O O O Si Si Si O Si O O O Si O O O Si Si O O Si Si Si O Si O Si Si O O Si O Si Si O Hf O O Hf Hf Hf O O Hf Hf O O O O Hf O O O O Hf Hf Hf Hf Hf O O O O Hf Hf O O O Hf O Hf O O O Hf Hf O O Hf O O Hf O Hf O O O Hf Hf O O O O O O Hf O O O O O O O O O O O O O O Nb O Ta Nb O Nb Ta O O O O O O O Nb O O O O Ta O O Ta O", "tags": "0110111011010100010100100010011100100001110011011111110100010000010011112111221212211112112211111122211222221222112122222212122111112212221211111111111111111111111111111111", "positions_angstrom": [[2.528, 2.356, 7.908], [2.738, 9.028, 10.589], [9.215, 0.21, 10.639], [9.384, 2.866, 5.636], [5.672, 5.128, 19.198], [0.323, 0.856, 12.514], [0.862, 3.299, 14.295], [5.701, 1.542, 8.294], [3.903, 2.359, 13.191], [1.646, 7.941, 10.077], [9.777, 0.232, 5.905], [1.511, 6.749, 11.19], [1.121, 2.605, 8.682], [10.228, 0.048, 13.773], [4.651, 5.591, 5.366], [5.046, 5.304, 8.52], [5.757, 1.38, 6.681], [9.188, 9.271, 9.865], [10.267, 6.33, 7.721], [9.431, 2.776, 11.448], [6.161, 8.542, 8.023], [0.676, 4.146, 8.526], [2.116, 7.967, 13.902], [8.3, 8.687, 6.354], [2.06, 7.514, 8.506], [2.782, 2.344, 6.29], [9.801, 7.508, 18.662], [6.246, 7.569, 5.58], [6.214, 5.723, 7.488], [2.058, 7.545, 16.673], [0.076, 8.492, 10.309], [8.352, 3.792, 10.804], [2.756, 3.814, 5.602], [6.211, 10.37, 6.206], [7.436, 2.832, 9.883], [10.495, 1.789, 7.841], [9.468, 9.701, 8.36], [2.093, 6.323, 6.197], [4.251, 1.66, 6.068], [5.406, 9.025, 10.489], [0.974, 1.899, 10.148], [7.844, 8.321, 9.978], [6.706, 8.83, 6.526], [8.045, 3.649, 6.222], [4.133, 9.055, 11.482], [8.661, 0.317, 14.107], [3.29, 5.213, 6.184], [0.537, 6.05, 13.886], [0.867, 0.115, 14.956], [5.38, 6.589, 9.571], [4.96, 1.405, 12.433], [5.233, 3.974, 9.392], [5.169, 1.825, 10.871], [7.531, 4.527, 11.978], [1.117, 7.121, 7.235], [7.374, 1.303, 14.471], [1.428, 1.684, 5.641], [7.371, 4.934, 5.394], [9.78, 4.975, 8.487], [10.231, 1.414, 11.12], [6.162, 5.963, 5.883], [6.855, 2.518, 6.245], [9.676, 9.382, 6.789], [8.59, 4.231, 7.662], [10.389, 1.69, 6.209], [6.232, 8.028, 9.542], [3.717, 4.89, 7.715], [0.492, 8.458, 6.544], [3.414, 6.996, 13.608], [9.145, 4.981, 9.976], [5.869, 2.506, 9.605], [8.004, 5.562, 13.148], [3.572, 9.065, 24.634], [5.517, 6.644, 20.51], [6.788, 2.801, 20.328], [3.348, 3.01, 20.937], [1.823, 2.664, 24.204], [1.823, 7.913, 24.202], [10.451, 4.059, 18.983], [7.075, 6.624, 24.57], [4.533, 6.075, 17.236], [3.572, 5.249, 23.103], [5.323, 7.912, 24.202], [8.802, 10.279, 19.066], [5.094, 8.431, 19.574], [7.2, 5.585, 16.7], [7.199, 5.561, 21.098], [0.076, 10.499, 23.103], [0.078, 8.015, 20.901], [9.658, 7.544, 15.903], [0.071, 3.815, 24.627], [5.322, 9.379, 22.814], [1.772, 1.825, 20.482], [4.928, 1.956, 20.637], [3.698, 9.865, 18.998], [0.268, 9.351, 19.303], [0.862, 8.606, 15.512], [7.018, 0.224, 20.81], [0.074, 6.625, 24.57], [3.574, 1.375, 24.576], [1.824, 4.128, 22.812], [4.847, 1.366, 16.857], [2.895, 3.647, 14.34], [8.825, 9.383, 22.81], [1.825, 1.402, 22.622], [8.826, 6.654, 22.616], [8.823, 2.662, 24.197], [0.074, 9.066, 24.628], [8.784, 1.441, 20.408], [7.07, 3.813, 24.623], [5.32, 1.4, 22.616], [7.074, 1.373, 24.567], [8.935, 6.711, 20.532], [1.73, 6.744, 20.523], [5.323, 6.651, 22.619], [0.586, 9.782, 17.24], [5.321, 2.663, 24.197], [8.822, 4.132, 22.809], [8.828, 1.403, 22.614], [0.072, 5.248, 23.102], [1.826, 6.65, 22.619], [7.073, 10.497, 23.101], [0.037, 0.27, 20.898], [3.573, 3.816, 24.63], [8.207, 2.572, 15.063], [7.072, 5.248, 23.102], [3.573, 10.498, 23.108], [0.078, 5.394, 20.828], [2.306, 4.718, 16.045], [6.718, 6.078, 13.969], [3.602, 6.05, 20.923], [3.623, 0.255, 20.945], [1.826, 9.377, 22.81], [8.824, 7.915, 24.198], [6.127, 2.913, 17.56], [3.573, 6.624, 24.574], [0.073, 1.374, 24.574], [5.32, 4.13, 22.808], [2.226, 8.378, 19.43], [7.074, 9.064, 24.627], [7.48, 8.125, 17.746], [0.012, 2.793, 20.653], [3.346, 10.346, 17.061], [8.594, 5.362, 18.919], [8.938, 4.833, 14.236], [1.67, 5.491, 18.849], [8.914, 6.702, 12.399], [1.408, 2.691, 18.484], [8.705, 6.732, 17.232], [1.748, 0.372, 19.017], [7.016, 9.4, 19.156], [0.255, 7.186, 12.654], [4.165, 7.697, 12.35], [7.011, 3.93, 18.78], [1.518, 1.153, 17.049], [6.264, 0.848, 15.567], [10.274, 8.904, 13.562], [4.43, 7.079, 14.887], [7.348, 7.987, 20.46], [10.498, 2.041, 16.478], [4.163, 1.535, 18.847], [9.974, 4.728, 16.903], [5.609, 5.718, 15.528], [4.871, 4.116, 15.2], [3.127, 5.407, 13.406], [5.777, 10.381, 18.154], [2.972, 2.084, 16.081], [9.84, 3.579, 15.339], [8.802, 2.791, 18.834], [4.31, 10.394, 12.374], [2.698, 5.946, 17.271], [6.468, 1.466, 13.108]]}, "structure_after_r2SCAN": {"cell_angstrom": [10.5, 10.5, 30.0], "elements": "O O O O O O O O O Si O O Si Si O Si Si Si O O O O O O O Si O O O O O Si O O O O O O O O O O Si Si Si O Si O O O Si O O O Si Si O O Si Si Si O Si O Si Si O O Si O Si Si O Hf O O Hf Hf Hf O O Hf Hf O O O O Hf O O O O Hf Hf Hf Hf Hf O O O O Hf Hf O O O Hf O Hf O O O Hf Hf O O Hf O O Hf O Hf O O O Hf Hf O O O O O O Hf O O O O O O O O O O O O O O Nb O Ta Nb O Nb Ta O O O O O O O Nb O O O O Ta O O Ta O", "tags": "0110111011010100010100100010011100100001110011011111110100010000010011112111221212211112112211111122211222221222112122222212122111112212221211111111111111111111111111111111", "positions_angstrom": [[2.528, 2.356, 7.908], [2.771, 8.947, 10.641], [9.242, 0.17, 10.648], [9.384, 2.866, 5.636], [5.699, 4.654, 19.124], [0.416, 0.767, 12.469], [0.98, 3.161, 14.173], [5.701, 1.542, 8.294], [4.054, 2.255, 13.187], [1.67, 7.901, 10.07], [9.777, 0.232, 5.905], [1.544, 6.636, 11.091], [1.121, 2.605, 8.682], [10.348, -0.106, 13.695], [4.651, 5.591, 5.366], [5.046, 5.304, 8.52], [5.757, 1.38, 6.681], [9.217, 9.239, 9.86], [10.267, 6.33, 7.721], [9.444, 2.72, 11.476], [6.161, 8.542, 8.023], [0.676, 4.146, 8.526], [2.183, 7.8, 13.823], [8.3, 8.687, 6.354], [2.06, 7.514, 8.506], [2.782, 2.344, 6.29], [9.891, 7.216, 18.526], [6.246, 7.569, 5.58], [6.214, 5.723, 7.488], [2.058, 7.27, 16.556], [0.11, 8.459, 10.292], [8.372, 3.742, 10.815], [2.756, 3.814, 5.602], [6.211, 10.37, 6.206], [7.455, 2.798, 9.882], [10.495, 1.789, 7.841], [9.468, 9.701, 8.36], [2.093, 6.323, 6.197], [4.251, 1.66, 6.068], [5.444, 9.002, 10.481], [0.984, 1.886, 10.14], [7.879, 8.278, 9.961], [6.706, 8.83, 6.526], [8.045, 3.649, 6.222], [4.189, 8.974, 11.493], [8.778, 0.145, 14.007], [3.29, 5.213, 6.184], [0.628, 5.849, 13.79], [0.99, -0.073, 14.882], [5.39, 6.581, 9.57], [5.068, 1.296, 12.386], [5.258, 3.968, 9.38], [5.184, 1.772, 10.838], [7.538, 4.473, 11.99], [1.117, 7.121, 7.235], [7.487, 1.117, 14.35], [1.428, 1.684, 5.641], [7.371, 4.934, 5.394], [9.78, 4.975, 8.487], [10.263, 1.373, 11.118], [6.162, 5.963, 5.883], [6.855, 2.518, 6.245], [9.676, 9.382, 6.789], [8.59, 4.231, 7.662], [10.389, 1.69, 6.209], [6.264, 8.007, 9.532], [3.717, 4.89, 7.715], [0.492, 8.458, 6.544], [3.511, 6.866, 13.57], [9.158, 4.936, 9.986], [5.885, 2.497, 9.598], [8.081, 5.475, 13.158], [3.632, 8.772, 24.479], [5.574, 6.293, 20.335], [6.93, 2.442, 20.111], [3.418, 2.705, 20.754], [1.882, 2.371, 24.048], [1.883, 7.62, 24.046], [10.53, 3.772, 18.866], [7.134, 6.331, 24.415], [4.639, 5.986, 17.283], [3.632, 4.956, 22.948], [5.383, 7.619, 24.047], [8.84, 9.985, 18.927], [5.161, 8.142, 19.488], [7.268, 5.186, 16.752], [7.254, 5.265, 20.949], [0.136, 10.206, 22.948], [0.139, 7.737, 20.761], [9.716, 7.298, 15.788], [0.13, 3.522, 24.472], [5.381, 9.086, 22.659], [1.834, 1.524, 20.347], [5.028, 1.683, 20.478], [3.773, 9.561, 18.858], [0.329, 9.088, 19.177], [0.906, 8.397, 15.429], [7.037, -0.098, 20.642], [0.133, 6.332, 24.415], [3.634, 1.082, 24.421], [1.883, 3.835, 22.657], [4.923, 1.006, 16.684], [2.998, 3.53, 14.258], [8.885, 9.09, 22.655], [1.885, 1.109, 22.467], [8.886, 6.361, 22.46], [8.882, 2.369, 24.041], [0.134, 8.773, 24.472], [8.796, 1.181, 20.214], [7.13, 3.52, 24.468], [5.379, 1.107, 22.461], [7.134, 1.08, 24.412], [8.996, 6.418, 20.396], [1.786, 6.468, 20.389], [5.382, 6.358, 22.463], [0.602, 9.549, 17.128], [5.381, 2.37, 24.042], [8.882, 3.838, 22.653], [8.888, 1.11, 22.459], [0.132, 4.955, 22.946], [1.885, 6.357, 22.463], [7.133, 10.204, 22.946], [0.106, -0.016, 20.748], [3.633, 3.523, 24.474], [8.294, 2.391, 14.965], [7.132, 4.955, 22.946], [3.633, 10.205, 22.952], [0.15, 5.109, 20.705], [2.481, 4.467, 16.036], [6.868, 6.047, 14.062], [3.661, 5.757, 20.771], [3.687, -0.026, 20.792], [1.886, 9.084, 22.655], [8.884, 7.622, 24.043], [6.19, 2.572, 17.352], [3.632, 6.33, 24.418], [0.133, 1.081, 24.418], [5.38, 3.836, 22.652], [2.295, 8.073, 19.265], [7.133, 8.771, 24.472], [7.538, 7.764, 17.617], [0.046, 2.5, 20.5], [3.359, 10.046, 16.912], [8.709, 5.059, 18.823], [9.02, 4.674, 14.187], [1.729, 5.218, 18.732], [8.978, 6.606, 12.394], [1.497, 2.403, 18.36], [8.824, 6.419, 17.122], [1.837, 0.083, 18.883], [7.055, 9.074, 19.013], [0.341, 7.022, 12.597], [4.281, 7.606, 12.346], [7.101, 3.631, 18.502], [1.613, 0.9, 16.911], [6.366, 0.581, 15.392], [10.372, 8.757, 13.477], [4.473, 6.926, 14.891], [7.405, 7.664, 20.301], [10.611, 1.849, 16.324], [4.328, 1.184, 18.691], [10.083, 4.522, 16.783], [5.708, 5.608, 15.551], [4.982, 4.052, 15.134], [3.226, 5.282, 13.33], [5.824, 9.969, 17.915], [3.082, 1.828, 15.976], [9.951, 3.374, 15.222], [8.888, 2.499, 18.612], [4.377, 10.307, 12.388], [2.8, 5.754, 17.222], [6.601, 1.337, 12.984]]}, "run_times": ["melt and quench of 2 cells with the learned potential PET-MAD, 64 runs (172 atoms): 2,566 to 5,999 s each on 4 vCPUs (AMD EPYC, Intel Xeon).", "r²SCAN relaxation, 128 runs (172 atoms): 135 to 1,030 s each on 16 vCPUs (AMD EPYC, Intel Xeon).", "HSE06 single point, 4 runs (172 atoms): 442 to 1,088 s each on 16 vCPUs (AMD EPYC, Intel Xeon)."]}